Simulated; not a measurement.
{"formula": "La3ScO6", "space_group": "R-3", "property": "orbital make-up of the electronic states", "method": {"name": "r²SCAN, with Löwdin's projections of the states", "program": "our DFT code", "known_error": "In our tests on 61 crystals, our DFT code and VASP agreed within 0.05 eV on a centre and 1 point on a share nine times in ten, but another choice of orbitals often changes a share by 10 to 60% of itself, and typically moves a centre by 0.1 eV, or by 0.3 for an early metal's d and 0.7 for a metal's p."}, "notes": ["Our DFT code projects the states on free atoms' orbitals, made orthogonal by Löwdin's method, and our own script averages over energy, so counts and shares are approximate.", "A shell's centre is the mean energy of the middle 80% of its filled states, over all its element's atoms, and its marks are the means around their 10% and 90% points. Its count includes its share of the bonds, so a formally empty shell has one too.", "What a shell has below the lowest energy that is counted, as in the 2s bands of N, O and F, is left out, so its count can be short.", "Energies are from the valence-band top, and states are counted down to −12 eV. A shell may have gaps between its marks, so its centre is a mean and needn't be a level. Weight in a distant band can pull a mark far out, and the centre too.", "The shares of the highest filled and the lowest empty state are means over any states that are degenerate with them. Those within 0.3 eV can differ, since a flatter band nearby can outweigh that state.", "The rest of the states lies in shells that aren't named, such as most elements' outer s, or in no orbital, as between the atoms. At the lowest empty state it is so large that the named shells are a poor description. Most metals' empty p shells aren't projected on, so their neighbours' counts and shares take in part of that weight.", "The d shells of La and Sc are wide enough to take in part of the neighbours' states, so their weight in the filled states can be too high.", "The f shell of La is empty in the free atom, so its count is mixed in from other states, and its weight in the filled states depends much on the projection.", "r²SCAN puts the empty f levels of La too low, so their share of the lowest empty states can be too high.", "The remaining notes are on the crystal's structure and ground state.", "The gap in r²SCAN is typically 20 to 30% too narrow, by our tests."], "caution": "The crystal's structure or ground state is in some doubt; see the notes after the results.", "structure": {"cell": {"a": 10.007, "c": 11.429}, "sites": [["La", "18f", 0.0406, 0.2668, 0.2045], ["Sc", "3a", 0, 0, 0], ["Sc", "3b", 0, 0, 0.5], ["O", "18f", 0.0272, 0.1815, 0.8865], ["O", "18f", 0.0308, 0.2025, 0.4056]], "relaxed_in": "r²SCAN", "starting_structure": "a calculated one from the Materials Project"}, "values": {"filled_shells": {"La 5d": {"electrons_per_atom": 1.2, "centre_eV": -1.74, "lower_mark_eV": -2.5, "upper_mark_eV": -0.7}, "La 4f": {"electrons_per_atom": 0.2, "centre_eV": -0.95, "lower_mark_eV": -2.1, "upper_mark_eV": -0.2}, "Sc 3d": {"electrons_per_atom": 1.2, "centre_eV": -1.76, "lower_mark_eV": -2.4, "upper_mark_eV": -0.9}, "O 2p": {"electrons_per_atom": 4.8, "centre_eV": -1.27, "lower_mark_eV": -2.3, "upper_mark_eV": -0.2}}, "shares_within_0.3_eV_of_the_valence_band_top_percent": {"O 2p": 89, "La 4f": 3, "La 5d": 2, "the rest": 5}, "shares_within_0.3_eV_of_the_conduction_band_bottom_percent": {"La 5d": 45, "Sc 3d": 22, "La 4f": 19, "O 2p": 6, "the rest": 7}, "shares_of_the_highest_filled_state_percent": {"O 2p": 91, "La 5d": 2, "La 4f": 1, "the rest": 6}, "shares_of_the_lowest_empty_state_percent": {"La 4f": 25, "Sc 3d": 8, "La 5d": 4, "O 2p": 3, "the rest": 60}}, "ground_state": {"method": "r²SCAN", "program": "our DFT code", "energy_above_hull_meV_per_atom": 44, "magnetic_order": "none"}, "notes_on_the_results": {"notes": ["The remaining notes are on the crystal's structure and ground state.", "Learned potentials relaxed some other structures of this formula and put them higher, and DFT didn't calculate them, so one may still be lower."]}, "run_times": {"this_property": ["Our DFT code, r²SCAN single point with density of states (20 atoms, 4×4×4 k-mesh, 8×8×8 k-mesh for the density of states): 31 s on 16 vCPUs (AMD EPYC)."]}}